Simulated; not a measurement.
{"property": "capture of carriers at a defect's level", "host": "bixbyite In₂O₃", "formula": "In2O3", "space_group": "Ia-3", "defect": "Mg on a site of In next to N on a site of O", "symbol": "Mg_In–N_O", "level": "(+1/0)", "lies_on": "site 2 of In's 2 kinds (6 O at a mean 2.19 Å in the crystal)", "series": ["Capture at the levels of Mg_In–N_O in bixbyite In₂O₃", "Capture at the (+1/0) level of Mg_In in bixbyite In₂O₃, alone and with a neighbouring defect", "Capture at the (+1/0) level of N_O in bixbyite In₂O₃, alone and with a neighbouring defect"], "method": "Every value is calculated by DFT, and not measured, in our plane-wave PAW DFT code. Each is under its method's name: the screened hybrid HSE06; DD-r²SCAN, which is r²SCAN with a share of 1/ε∞ = 0.232 of unscreened exact exchange; the middle-range hybrid HISS; or plain r²SCAN, whose gap is too narrow. The cell has 160 sites, on r²SCAN's lattice, with one mean-value k-point and smooth cutoffs centred on 510 eV (HSE06 and HISS) and 540 eV (DD-r²SCAN and r²SCAN). Each charge's start came from a search of many sites, shapes and spins in r²SCAN and HSE06, on an earlier build. HSE06 relaxed those starts. To find two states that a downhill path joins, one charge's structure is then given the other charge and relaxed. Each method relaxed both states at those spins, and followed each along the line through the minima, with closed shells kept unpolarised. Lower electronic states were searched for at both minima's structures, and not at the other points. The points take a looser SCF tolerance than the default, which moved a test's energy by under 0.2 meV. Where the carrier leaves its orbital on the defect, the difference of the two curves is extended as a straight line. Levels have Kumagai and Oba's correction (Phys. Rev. B 89, 195205), and count from that method's own band edges. The ions beyond the cell are added, as a second vibration that a point charge displaces, to the relaxation energies, Huang–Rhys factors, light, barriers and cross-sections. Cross-sections follow Alkauskas, Yan and Van de Walle (Phys. Rev. B 90, 075202), on each method's anharmonic curves. All take HSE06's electron–phonon coupling with the bands within 26 meV of the edge, uncorrected for the cell's charge, and a point charge's Sommerfeld factor at HSE06's harmonic mean mass. That analysis is by our own code. There is no spin–orbit coupling, dispersion term, vibrational entropy or narrowing of the gap by vibrations.", "lab_check": {"result": "This kind missed most of the marks that were set before it was compared with measurements. Only its levels passed. The figures are HSE06's, mostly for Si, Ge and GaN, and no gate oxide or silicon nitride was checked.", "levels": "Passed in HSE06 and DD-r²SCAN, and missed in the other two. 55 of 57 were found, and missed by 0.13 eV on average (10% of the gap), and by up to 0.67. DD-r²SCAN's missed by 0.13, HISS's by 0.18 and r²SCAN's by 0.28. Differences within a host missed by 0.14 eV, which is 90% of their mean size, though those over 0.2 eV had the right sign in 93% of pairs. The only three in oxides (Ga₂O₃ and ZnO) were all about 0.4 eV too shallow (34 to 71% of their depth). HSE06's gaps of GaN and AlN are 8% too narrow, and the other hybrids' 5 to 16% too wide. Oxides' gaps may be further off.", "relaxation_energies": "Missed. 20 were too large by 0.17 eV on average (53% of the measured mean), as an offset and not a factor, and the other hybrids' were larger still. In GaN about 0.07 eV of that comes from how the measured ones are defined. Changes within a host were good to 28%, and those over 0.1 eV had the right sign in 96% of pairs. Ten phonon energies were 37% too low, largely as they leave out the ions beyond the cell.", "light": "Missed. All 16 energies were too low, by 0.45 eV on average (17%; DD-r²SCAN's missed by 12% and HISS's by 11%) and by up to 1.3 in ZnO, though changes over 0.2 eV within a host all had the right sign. Ten widths in GaN were within 11% on average, but their order was unreliable.", "cross_sections": "Missed badly. 30 of 44 got a value. The 16 that release under three times their relaxation energy were off by a median factor of 10, and by up to 10⁵. The other 14 were off by a median factor of about 6,000, and by up to 10¹⁰ or more, nearly all too low, as were all 7 at attractive centres.", "barriers": "Missed. The cross-sections' own had a value for only 11, which missed by 0.02 eV on average, or as much as their size. Of the 16 classical barriers on the curves, 8 were under 0.1 eV, and the rest were 0.12 to 2.3 eV. So a high barrier or a small cross-section here doesn't show that the real capture is slow."}, "known_error": "A random sample, of 69 levels of 25 defects, was repeated in HSE06 in a cell about twice as large, at one k-point. In gaps over 2 eV the levels moved by 0.3% of the gap on average, the relaxation energies by 1.5% of their mean and the barriers by 5% of theirs. In narrower gaps those were 1.3%, 7% and 27%, the last mostly in a few cases. Cross-sections typically moved under twofold, but at worst by over 10⁵ (in Ge). By the later, fuller set of those repeats, about one in nine distances between the minima, and one in seven Huang–Rhys factors, moved by 10% or more. Searching 26 crossings in all coordinates changed their barriers by about 20% of their mean, and lowered 5 by over 0.1 eV. In a small cell, VASP's HSE06 repeated 172 sums of the two relaxation energies to 0.3% of their mean in the wider gaps, and to 0.5% in the narrower. In one more it ended in another electronic state, and was 55% higher. A barrier that rests on an extended curve is rough. Searching 61 defects again, with three times the random moves, found a lower state at 7 of their 183 stable charges (4%).", "definitions": "Q is the mass-weighted distance along the straight line from the higher charge's minimum (x = 0) to the lower's (x = 1). A charge's relaxation energy is its energy at the other's structure above its own minimum. Its phonon energy is from the cell's curvature along Q about that minimum, and its Huang–Rhys factor counts the phonons in its relaxation. A barrier on the curves is the least classical energy at which the two states meet, with the carrier at its band's edge. Tunnelling or a crossing off the line can make a real activation energy far lower, and a repulsive centre's field adds to it. Marcus's is (released − λ)²/4λ, for the mean relaxation energy λ, where the two are within twofold. A capture is inverted if it releases more than the final charge's relaxation energy. Light's energies are vertical ones, between the level and that band's edge. They're given where they lie in the gap and both charges keep the carrier on the defect, and don't show that it glows. A width is at half height, for a Gaussian. It takes one vibration along the line for all those in the cell, and so is narrower than they would give wherever soft and stiff ones both take part. A cross-section is for direct capture by many phonons alone, into one final structure, and is the coefficient over √(3kT/m), with the density-of-states mass. It leaves out capture through excited or hydrogen-like states, other vibrations, Auger capture and light, so a real one can be far larger. The carrier is taken to be in its band, though many oxides trap holes by themselves. A host's atom between the sites, with an empty site beside it, has sometimes just swung aside by about 1 Å, with its bonds whole. A small v is a vacancy.", "notes_with_values_in_HSE06_unless_they_name_another_method": ["In this host HSE06 traps a hole with no defect, about 0.12 eV from its band's edge. So a defect binds one only by as much as its level is deeper than that.", "Some of these results are doubtful; see the notes after them."], "band_gap_eV": {"HSE06": 2.6, "DD-r²SCAN": 3.52, "HISS": 3.55, "r²SCAN": 1.67}, "level_above_valence_band_eV": {"HSE06": 2.44, "DD-r²SCAN": 2.98, "HISS": 3.05, "r²SCAN": 1.63}, "distance_between_the_minima_u½Å": {"HSE06": 2.89, "DD-r²SCAN": 2.87, "HISS": 2.96, "r²SCAN": 2.8}, "longest_move_of_an_atom_Å": {"HSE06": 0.15, "DD-r²SCAN": 0.15, "HISS": 0.18, "r²SCAN": 0.15}, "part_of_each_relaxation_energy_from_ions_beyond_the_cell_eV": 0.22, "states": [{"charge": 1, "net_spin_μB": 1, "structure_in_HSE06": "One Mg lies 0.32 Å from a 6-fold site of In, with 5 O at 2.02 to 2.11 Å and 1 N at 2.34 Å. One N lies 0.75 Å from a 4-fold site of O, with 1 O at 1.36 Å, 2 In at 2.27 to 2.29 Å and 1 Mg at 2.34 Å. Those two atoms are 2.34 Å apart. Of the host's other atoms, these have drawn apart: In–O from 2.23 to 3.25 Å.", "relaxation_energy_eV": {"HSE06": 1.35, "DD-r²SCAN": 1.43, "HISS": 1.5, "r²SCAN": 1.2}, "phonon_energy_meV": {"HSE06": 34, "DD-r²SCAN": 36, "HISS": 35, "r²SCAN": 35}, "Huang_Rhys_factor": {"HSE06": 36.0, "DD-r²SCAN": 37.0, "HISS": 40.0, "r²SCAN": 31.0}}, {"charge": 0, "net_spin_μB": 0, "structure_in_HSE06": "One Mg lies on a 6-fold site of In, with 1 N at 2.09 Å and 5 O at 2.09 to 2.16 Å. One N lies 0.65 Å from a 4-fold site of O, with 1 O at 1.54 Å, 1 Mg at 2.09 Å and 2 In at 2.21 to 2.23 Å. Those two atoms are 2.09 Å apart. Of the host's other atoms, these have drawn apart: In–O from 2.23 to 3.13 Å.", "relaxation_is_a_rough_one_from_an_extended_curve_in": "r²SCAN", "relaxation_energy_eV": {"HSE06": 1.25, "DD-r²SCAN": 1.38, "HISS": 1.46, "r²SCAN": 1.08}, "phonon_energy_meV": {"HSE06": 34, "DD-r²SCAN": 36, "HISS": 36, "r²SCAN": 33}, "Huang_Rhys_factor": {"HSE06": 33.0, "DD-r²SCAN": 36.0, "HISS": 37.0, "r²SCAN": 29.0}}], "electron_capture": {"reaction": "Mg_In–N_O(+1) + e⁻ → Mg_In–N_O(0)", "centre": "attractive", "energy_released_eV": {"HSE06": 0.17, "DD-r²SCAN": 0.54, "HISS": 0.5, "r²SCAN": 0.04}, "Marcus's_barrier_eV": {"HSE06": 0.25, "DD-r²SCAN": 0.13, "HISS": 0.16, "r²SCAN": 0.26}, "absorbed_light_that_frees_the_carrier_eV": {"HSE06": 1.52, "DD-r²SCAN": 1.97, "HISS": 2.0, "r²SCAN": 1.24}, "doubts_on_the_cross_section": "The coupling along the line is very weak, as it is where symmetry forbids it, so other vibrations, or a band just past the edge, may carry the capture. An attractive centre often captures much faster through its hydrogen-like states.", "direct_multiphonon_cross_section_at_300_K_cm²": {"HSE06": 1.1e-21, "DD-r²SCAN": 1.6e-19, "HISS": 5.5e-20, "r²SCAN": 3.3e-22}, "its_range_among_the_hybrids_in_decades": 2.2, "in_HSE06": {"coupling_eV_per_u½Å": 0.0008, "coupling_taken_at": "Mg_In–N_O(0)", "Sommerfeld_factor_at_300_K": 7.3, "coefficient_at_300_K_cm³_per_s": 2.7e-14, "cross_section_cm²": {"150 K": 4.2e-24, "450 K": 1.1e-20}, "its_activation_energy_near_300_K_eV": 0.17}}, "hole_capture": {"reaction": "Mg_In–N_O(0) + h⁺ → Mg_In–N_O(+1)", "centre": "neutral", "energy_released_eV": {"HSE06": 2.44, "DD-r²SCAN": 2.98, "HISS": 3.05, "r²SCAN": 1.63}, "barrier_rests_on_an_extended_curve_in": "HSE06, DD-r²SCAN, HISS and r²SCAN", "barrier_on_the_curves_eV": {"r²SCAN": 0.05}, "Marcus's_barrier_eV": {"HSE06": 0.25, "DD-r²SCAN": 0.44, "HISS": 0.41, "r²SCAN": 0.05}, "emitted_light_eV": {"HSE06": 1.08, "DD-r²SCAN": 1.55, "HISS": 1.55, "r²SCAN": 0.43}, "its_width_at_0_K_eV": {"HSE06": 0.53, "DD-r²SCAN": 0.55, "HISS": 0.57}, "doubts_on_the_cross_section": "In r²SCAN the curves cross close to the minimum at which the coupling was taken, where a coupling that is linear in the move vanishes, so the cross-section may be off tenfold or more, mostly by being too small.", "direct_multiphonon_cross_section_at_300_K_cm²": {"HSE06": 5.6e-19, "DD-r²SCAN": 2.2e-21, "HISS": 5.3e-21, "r²SCAN": 5e-17}, "its_range_among_the_hybrids_in_decades": 2.4, "in_HSE06": {"coupling_eV_per_u½Å": 0.012, "coupling_taken_at": "Mg_In–N_O(0)", "Sommerfeld_factor_at_300_K": 1.0, "coefficient_at_300_K_cm³_per_s": 2.9e-12, "cross_section_cm²": {"150 K": 1.2e-19, "450 K": 2.1e-18}, "its_activation_energy_near_300_K_eV": 0.08}}, "agreement_between_methods": {"the_level_lies": {"in the gap's upper half": "HSE06, DD-r²SCAN, HISS and r²SCAN"}, "the_lower_barrier_on_the_curves_is": {"neither, within 0.05 eV or both too high": "HSE06", "the electron's": "DD-r²SCAN and HISS", "the hole's": "r²SCAN"}, "the_electron's_capture_is": {"not inverted": "HSE06, DD-r²SCAN, HISS and r²SCAN"}, "the_hole's_capture_is": {"inverted": "HSE06, DD-r²SCAN, HISS and r²SCAN"}, "range_of_λ_among_the_hybrids_as_percent_of_its_mean": 13}, "atoms_in_HSE06": {"orbital_that_takes_the_carrier": "By Löwdin's projections at x = 0.5 and one k-point, which can make like atoms differ, it has 59% on N1 (mostly p) and 20% on O1 (mostly p), and 1% on the half of the atoms that is furthest from the defect.", "bonds_and_near_distances_that_change_most_Å_from_+1_to_0": ["Mg1–N1 2.343 → 2.092", "In4–O1 2.571 → 2.370", "N1–O1 1.357 → 1.543", "In3–O1 2.513 → 2.329", "O2–Mg1 2.018 → 2.098", "In2–N1 2.290 → 2.225"], "columns": "atom | place at x = 0, in Å from the defect's middle | move to x = 1, in Å | moments at x = 0 and 1, in μB | Bader charges likewise", "nearest_atoms": ["Mg1 | -1.10 -0.28 0.30 | 0.14 0.04 -0.04 | 0.03 0.00 | 1.75 1.75", "N1 | 1.10 0.28 -0.30 | -0.13 0.03 -0.04 | 0.60 0.00 | -0.56 -1.01", "O1 | 0.95 -0.62 0.70 | 0.06 -0.10 0.10 | 0.25 0.00 | -0.86 -0.99", "O2 | -1.89 -1.69 1.51 | 0.00 0.03 -0.02 | 0.00 0.00 | -1.38 -1.37", "O3 | -1.88 1.15 -0.91 | -0.10 0.00 -0.01 | 0.02 0.00 | -1.38 -1.37", "O4 | -1.57 -1.60 -1.26 | -0.02 -0.01 -0.02 | 0.00 0.00 | -1.37 -1.36", "O5 | -1.58 1.06 1.86 | -0.01 0.02 0.00 | 0.00 0.00 | -1.37 -1.36", "In1 | 2.13 -0.34 -2.23 | -0.03 0.01 0.10 | 0.01 0.00 | 1.93 1.90", "In2 | 2.15 2.28 0.03 | -0.04 -0.10 -0.02 | 0.01 0.00 | 1.93 1.91", "O6 | 3.52 1.06 -1.26 | 0.08 -0.01 -0.01 | 0.03 0.00 | -1.30 -1.32", "In3 | 2.17 -0.19 2.85 | -0.03 0.00 -0.08 | 0.01 0.00 | 1.96 1.97", "In4 | 2.20 -2.87 0.55 | -0.04 0.09 0.02 | 0.01 0.00 | 1.96 1.96"]}, "curves_in_HSE06": {"columns": "x | Q in u½Å | the cell's energy in eV above its own minimum, of Mg_In–N_O(+1) | of Mg_In–N_O(0). Brackets mark a point that the curve leaves out, as one charge's electrons are changing their state there or before it, and a dash one that wasn't obtained.", "points": ["-2.91 | -8.42 | (5.218) | –", "-1.08 | -3.12 | (1.189) | (2.391)", "-0.71 | -2.04 | 0.600 | (1.950)", "-0.35 | -1.00 | 0.144 | (1.516)", "0.00 | 0.00 | 0.000 | (1.031)", "0.25 | 0.72 | 0.074 | 0.630", "0.50 | 1.45 | 0.291 | 0.287", "0.75 | 2.17 | 0.646 | 0.073", "1.00 | 2.89 | 1.129 | 0.000", "1.35 | 3.90 | 1.997 | 0.147", "1.70 | 4.91 | (3.001) | 0.611", "2.05 | 5.92 | – | 1.415", "2.40 | 6.94 | – | 2.621"]}, "host_crystal": {"primitive_cell_Å": ["5.0785 5.0785 5.0785", "5.0785 -5.0785 -5.0785", "-5.0785 5.0785 -5.0785"], "supercell_matrix": [[-1, 1, 0], [-1, -1, -2], [-1, -2, -1]], "nearest_image_Å": 14.4, "means_over_directions_in_r²SCAN": {"optical_permittivity": 4.31, "static_permittivity": 10.5, "mean_longitudinal_optical_phonon_meV": 70}, "masses_of_one_band_and_valley_in_HSE06": {"electron": {"density_of_states": 0.22, "harmonic_mean": 0.22}, "hole": {"density_of_states": 5.0, "harmonic_mean": 4.4}}}, "notes_on_the_results": {"notes_with_values_in_HSE06_unless_they_name_another_method": ["Mg_In–N_O(0) is never the lowest charge (a negative U), by at least 0.08 eV: +1 and -1 are equal at 2.35 eV from the valence band's edge, though their lowest states and its own aren't all on one kind of site.", "At the other charge's structure Mg_In–N_O(0) has a lower electronic state than the one whose values are given: by 0.42 eV in HSE06 (net spin 2 μB), 0.43 eV in DD-r²SCAN (net spin 2 μB) and 0.35 eV in HISS (net spin 2 μB).", "In HSE06 the curves leave out one or more points at or between the minima, from where the energy or slope breaks from their trend, so barriers beyond that are less sure."]}, "run_times": ["HSE06 relaxation and search for lower electronic states in our DFT code, 3 runs (160 atoms): 23 to 60 s each on one H100.", "HSE06 in our DFT code: both charges' relaxations, the points of both curves, and the searches for lower electronic states (160 atoms): 266 s on one H100.", "HSE06 relaxation of the perfect supercell, and band edges in the primitive cell, in our DFT code (160 atoms): 18 s on one H200.", "HSE06 electron–phonon couplings with the band edges in our DFT code (160 atoms): 252 s on one H100.", "DD-r²SCAN in our DFT code: both charges' relaxations, the points of both curves, and the searches for lower electronic states (160 atoms): 348 s on one H100.", "DD-r²SCAN relaxation of the perfect supercell, and band edges in the primitive cell, in our DFT code (160 atoms): 17 s on one H100.", "HISS in our DFT code: both charges' relaxations, the points of both curves, and the searches for lower electronic states (160 atoms): 310 s on one H100.", "HISS relaxation of the perfect supercell, and band edges in the primitive cell, in our DFT code (160 atoms): 38 s on one H200.", "r²SCAN in our DFT code: both charges' relaxations, the points of both curves, and the searches for lower electronic states (160 atoms): 1,095 s on 32 vCPUs (Intel Xeon 6975P-C).", "r²SCAN relaxation of the perfect supercell, and band edges in the primitive cell, in our DFT code (160 atoms): 28 s on 32 vCPUs (AMD EPYC)."]}